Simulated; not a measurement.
{"formula": "Pb2VO2(SeO3)2Cl", "space_group": "P2_1", "property": "an insulator's band gap by Slater's half-occupation idea, a semilocal stand-in for GW", "method": {"name": "the DFT-1/2 method, starting from the crystal as relaxed in r²SCAN", "program": "VASP 6.6.1; Quantum ESPRESSO 7.5 for the free atoms' tabulated potentials", "run_in": "PBEsol-1/2", "in_general": "Ferreira, Marques and Teles's method (2008) adds to PBEsol the change in an atom's potential on losing half an electron, cut off to give the widest gap. It is self-consistent, without spin–orbit coupling. Against Tran and Blaha's measured gaps (2017), ours average 0.3 eV too wide for 32 semiconductors (at worst 1.0), and too narrow for five wide-gap oxides (0.5), seven wide-gap halides (1.0), and copper(I) oxide and halides (0.9). Quantum ESPRESSO's atomic code gives that change in the potential, and VASP the levels. Our own scripts trim the change, add it to the PAW data, choose the shells and radii, and find the band edges.", "caveats": ["Its base functional and its rule for d shells were kept here partly because the alternatives overshot measured gaps further, and this crystal may have been among those compared."]}, "caution": "Some of these results are doubtful; see the notes after them.", "values": {"band_gap_in_PBEsol-1/2_in_eV": 1.91, "excess_of_the_least_direct_gap_over_the_band_gap_in_PBEsol-1/2_in_eV": 0.06}, "structure": {"cell": {"a": 8.404, "b": 5.297, "c": 10.774, "beta": 112.11}, "sites": [["Pb", "2a", 0.1771, 0, 0.1862], ["Pb", "2a", 0.2982, 0.4585, 0.5028], ["V", "2a", 0.3517, 0.4724, 0.94], ["Se", "2a", 0.1265, 0.963, 0.8052], ["Se", "2a", 0.4897, 0.4534, 0.2737], ["Cl", "2a", 0.1212, 0.9408, 0.4424], ["O", "2a", 0.0864, 0.4136, 0.2555], ["O", "2a", 0.1352, 0.2333, 0.8939], ["O", "2a", 0.1843, 0.7366, 0.934], ["O", "2a", 0.3268, 0.3848, 0.127], ["O", "2a", 0.3341, 0.5108, 0.7862], ["O", "2a", 0.4188, 0.709, 0.334], ["O", "2a", 0.4409, 0.2278, 0.3698], ["O", "2a", 0.4734, 0.1547, 0.969]], "relaxed_in": "r²SCAN", "starting_structure": "a measured one from the Crystallography Open Database"}, "notes_on_the_results": {"notes": ["Band gap in PBEsol-1/2, by VASP, on the structure that r²SCAN gave: 1.91 eV, indirect, from a point near k = (0, 0.37, 0) to Γ. The least direct gap is 1.97 eV, at Γ. Here k is in the reciprocal axes of the conventional cell.", "In plain PBEsol, the valence top's projection on the atoms' orbitals is 55% O p, 18% Cl p and 15% Pb s. Cl 3p and Pb 6s each held at least a quarter of the top at a later stage, once another shell had been corrected. Half an electron was taken from each of O 2p, Cl 3p and Pb 6s.", "The radii were scanned on a coarser k-mesh, where plain PBEsol gives a gap of 1.43 eV. Each shell was scanned with the other kept shells corrected. With O 2p's potential cut off at 0.98, 1.14 and 1.34 Å, the gap is 1.83, 1.85 and 1.83 eV, against 1.69 without it, so 1.14 Å was taken. With Cl 3p's potential cut off at 2.17, 2.54 and 2.97 Å, the gap is 1.86, 1.88 and 1.91 eV, against 1.35 without it, so 2.97 Å was taken, though that is the largest radius that was tried. With Pb 6s's potential cut off at 2.36 and 2.76 Å, the gap is 1.87 and 1.91 eV, against 1.59 without it, so 2.76 Å was taken, though that is the largest radius that was tried.", "With the correction, Se 4p holds 15% of the top on that mesh, short of the quarter from which a shell is corrected. Correcting it too, with a quarter of an electron from each bonded shell, would give 2.27 eV there, in place of 1.91. That threshold is only a convention, and a like crystal may fall on its other side.", "With the correction, the projection is 69% O p and 15% Se p at the valence top, and 88% V d at the conduction bottom.", "Band gap in r²SCAN itself, by our DFT code in the ground state: 1.60 eV, indirect, from a point near k = (0, 0.36, 0.5) to Γ."]}, "run_times": {"this_calculation": ["VASP, PBEsol-1/2 ground state and band-edge search, with the coarser runs that choose the correction (28 atoms, 24 k-points): 47 min on 16 vCPUs (Intel Xeon)."]}}